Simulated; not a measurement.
{"formula": "Ni3N", "space_group": "P6_322", "property": "surface energy and work function", "of": {"face": "(0 0 0 1)", "terminations": ["N, with 3 Ni at 1.06 Å beneath it as cut", "3 Ni, with N at 1.06 Å beneath it as cut"]}, "method": {"name": "r²SCAN on a slab", "program": "dft", "known_error": "In our r²SCAN tests, work functions were 0.2 eV too low on average and up to 0.7 (37 faces of 16 crystals), and five elements' mean surface energies within 21% of measurement; compounds' are untested."}, "notes": ["The slab has no spin, so any moment that Ni would take up at the face is left out.", "The surface stress is rough: in our test on one face of a metal, it went from 0.8 to 1.9 N/m with the mesh and the thickness.", "The cut breaks 49.7 Ni–Ni (2.60 to 2.63 Å) and 16.6 Ni–N (1.86 Å) bonds per nm², for the two new faces together.", "The slab's two sides differ, so its energy and stress are their means, and any pair of numbers is in the order of the terminations.", "The slab is bare and stoichiometric. A learned potential (PET-OMat) chose its cut and starting positions, from which r²SCAN relaxed it, with its middle held. A reconstruction may have been missed, and no other thickness was tried."], "values": {"mean_surface_energy_J_per_m2": 2.0, "work_function_eV": [5.57, 5.21], "mean_tensile_surface_stress_averaged_over_directions_N_per_m": 2.5, "outer_atoms_move_out_from_slab_middle_A": [{"N": -0.21}, {"Ni": -0.11}]}, "structure": {"cell": {"a": 4.573, "c": 4.238}, "sites": [["Ni", "6g", 0.329, 0, 0], ["N", "2c", "1/3", "2/3", 0.25]], "relaxed_in": "r²SCAN", "starting_structure": "a calculated one from the Materials Project", "slab": {"atoms": 24, "thickness_A": 12.7, "surface_cell": {"a": 4.57, "b": 4.57, "gamma": 120.0}}}, "ground_state": {"method": "r²SCAN", "program": "dft", "energy_above_hull_meV_per_atom": 31, "magnetic_order": "none"}, "notes_on_the_results": {"notes": ["Another cut of this face gives 2.01 J/m²."]}, "run_times": {"this_property": ["The learned potential PET-OMat, first guess at the structure, which DFT may not use (8 atoms): 8 s on 4 vCPUs (AMD EPYC).", "The learned potential PET-OMat, screening and relaxations of candidate slabs, 3 runs (at most 112 atoms): from 45 s (1 face) to 4.0 min (12 faces) on 16 vCPUs (AMD EPYC), summing to 5.8 min.", "r²SCAN relaxation in a fixed cell, 5 runs (cell with vacuum): from 2.0 min (24 atoms, 64 k-points, 5 steps) to 88 min (96 atoms, 20 k-points, 4 steps) on 16 vCPUs, summing to 2.1 h.", "r²SCAN single point, 7 runs: from 54 s (24 atoms, 144 k-points, cell with vacuum) to 14 min (96 atoms, 42 k-points, cell with vacuum) on 16 vCPUs, summing to 32 min.", "r²SCAN single point, 3 runs (8 atoms): from 19 s (2,304 k-points) to 1.8 min (2,673 k-points) on 4 vCPUs (AMD EPYC), summing to 3.6 min.", "Together these used 43 vCPU-hours.", "These runs were for 5 cuts of its faces together."]}}